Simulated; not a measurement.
{"formula": "Rb2TeBr6", "space_group": "Fm-3m", "property": "an insulator's quasiparticle gap, as photoemission measures it", "method": {"name": "G₀W₀, starting from the crystal as relaxed in r²SCAN+rVV10", "program": "dft", "settings": {"start": "HSE06"}, "as_run": ["G₀W₀ from HSE06, by the DFT code, on the structure that r²SCAN+rVV10 relaxed in the DFT code, with the screening's full dependence on frequency and without spin–orbit coupling or phonons."], "by_quantity": ["band gap, least direct gap: G₀W₀ from HSE06"], "in_general": "One step of many-body perturbation theory corrects a starting functional's band edges for screened exchange and correlation. Excitons, phonons and spin–orbit coupling, which usually lower absorption edges, are left out. Started from r²SCAN it averaged 0.1 eV above 24 simple solids' measured gaps, and started from HSE06 0.3, scattering by 0.2. From r²SCAN, shallow filled d levels left gaps too narrow, by 1.4 eV in CuCl and 0.5 in ZnO, probably partly because our basis is incomplete. The DFT code calculates the quasiparticle levels. Our own scripts extrapolate them in plane waves and k-points, interpolate the corrections onto the crystal's denser bands, and for heavy atoms may estimate spin–orbit coupling from its effect in r²SCAN."}, "notes": ["G₀W₀ from HSE06, by the DFT code, on the structure that r²SCAN+rVV10 relaxed in the DFT code, with the screening's full dependence on frequency and without spin–orbit coupling or phonons."], "caution": "Some of these results are doubtful; see the notes after them.", "values": {"band_gap_by_G₀W₀_from_HSE06_in_eV": 3.42, "least_direct_gap_by_G₀W₀_from_HSE06_in_eV": 3.8, "excess_of_the_least_direct_gap_over_the_band_gap_by_G₀W₀_from_HSE06_in_eV": 0.37}, "structure": {"cell": {"a": 10.701}, "sites": [["Rb", "8c", 0.25, 0.25, 0.25], ["Te", "4a", 0, 0, 0], ["Br", "24e", 0.2528, 0, 0]], "relaxed_in": "r²SCAN+rVV10", "starting_structure": "a calculated one from the Materials Project"}, "notes_on_the_results": {"notes": ["Band gap by G₀W₀: 3.42 eV, indirect, from W to L. The least direct gap is 3.80 eV, at L.", "In HSE06, G₀W₀'s two edge states lie 2.42 eV apart. With bare exact exchange in place of HSE06's exchange and correlation they would lie 7.1 eV apart, so screening takes back 3.7 eV. The quasiparticles' weights Z are 0.79 at the top and 0.81 at the bottom.", "Convergence: 16 k-points, with the screening and the empty bands cut off at 100 eV, give an unconverged 3.35 eV. Extrapolating the mesh, from 8 and 16 points, changes that by +0.01 eV. Extrapolating the basis, by runs with harder PAW files and cutoffs of up to 260 eV on a coarser mesh, from r²SCAN, and by a remainder that is fitted to higher cutoffs in small cells, changes it by +0.06 eV. An edge lies between the mesh's points, where the correction is interpolated. The numerical error is about ±0.07 eV, mostly from the basis.", "Spin–orbit coupling narrows r²SCAN's gap by 0.08 eV."], "on_the_method": {"caveats": ["An edge lies between the mesh's points, where the correction is interpolated. The numerical error is about ±0.07 eV, mostly from the basis."], "uncertainty_of_the_calculation": {"band gap": "0.07 eV"}}}, "run_times": {"this_calculation": ["G₀W₀@HSE06 quasiparticle energies with their ground state, 2 runs (9 atoms, 734 bands, 100 eV screening cutoff): 45 s (2×2×2 k-mesh) and 56 s (16 k-points) on 4 vCPUs (Intel Xeon).", "G₀W₀@r²SCAN quasiparticle energies with their ground state, 3 runs (9 atoms, 1 k-point): from 11 s (734 bands, 100 eV screening cutoff) to 27 s (1,542 bands, 165 eV screening cutoff) on 4 vCPUs (Intel Xeon), summing to 55 s.", "G₀W₀@r²SCAN quasiparticle energies with their ground state (9 atoms, 1 k-point, 2,984 bands, 260 eV screening cutoff): 2.3 min on 16 vCPUs (Intel Xeon).", "r²SCAN+rVV10 single point with band energies (9 atoms, 3×3×3 k-mesh, bands at 1 k-point): 5 s on 4 vCPUs (Intel Xeon).", "r²SCAN single point, 2 runs (9 atoms): 5 s (5×5×5 k-mesh) and 7 s (3×3×3 k-mesh) on 4 vCPUs (Intel Xeon).", "r²SCAN single point with band energies, 2 runs (9 atoms, 3×3×3 k-mesh): 6 s (bands at 22 k-points) and 10 s (bands at 13 k-points) on 4 vCPUs (Intel Xeon).", "r²SCAN+SOC single point with band energies (9 atoms, 3×3×3 k-mesh, with a search for the band edges over many further k-points): 5 s on 16 vCPUs (AMD EPYC).", "Together these used 51 vCPU-minutes."]}}